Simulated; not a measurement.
{"film": "amorphous In–Ga–Zn oxide (In:Ga:Zn = 4:1:1)", "defect": "one added H", "method": "Plane-wave PAW DFT in VASP 6.6.1, with the potentials In_d, Ga_d_GW, Zn, O and H, at 450 eV, in a periodic amorphous cell of about 72 metal atoms, made self-consistent at the one k-point (¼, ¼, ¼). Each run begins with a rough one in PBEsol, which in a charged cell gives a BRMIX warning, as it starts from neutral atoms. Every run is a single point at a structure that r²SCAN relaxed in our DFT code, in a cell that a learned potential had quenched. A defect's structure is a minimum from a search about one site. It needn't be the lowest there, nor its charge the stable one. The cell has one defect for about 100 O, and a uniform background cancels any charge. Its O are matched to the perfect film's by the least movement, which also names any vacant site, and a distance from the defect is from the nearest of that site and its H. r²SCAN and LAK are meta-GGAs, and HSE06 is a screened hybrid. A shift is a core electron's binding energy, as XPS sees it, less its element's mean in the perfect cell. An initial-state shift has no hole, and is that of the depth of r²SCAN's 1s level, for the metals too. A shift with the hole comes from the cost in total energy of taking an electron from one atom's O 1s, In 3d, Ga 2p or Zn 2p shell and out of the cell, while the valence electrons relax, without spin, and the atoms and the other core electrons are held. That cost less the 1s level's depth is set against its mean over eight O, or two atoms of that metal, drawn at random from the perfect cell, and the difference is added to the initial-state shift. A defect's cell is aligned with the perfect one on the levels of the half of the atoms that lie furthest from the defect. The atoms described are any hydroxyl's O, the nearest metal to any H on metal and, where electrons are trapped, the nearby metal or pair of metals whose spheres gain most s electrons in r²SCAN. Beside an H, those must also match the metals that hold the electrons in our DFT code. If that leaves no O or no metal, the most changed one is added, which is that within 4 Å whose 1s level the defect moves most, up or down. In, Ga and Zn count as bonded to O within 2.65, 2.35 and 2.5 Å, and to H within 2.45, 2.2 and 2.25, and H to O within 1.3.", "film's_making": "The film is modelled by 7 cubic, periodic and stoichiometric cells of 174 atoms, with no surface and no hydrogen of their own. A learned potential cooled each from a melt, at 10 K/ps from 1,900 to 700 K, at no pressure. 1 more of this film's cells was dropped for beginning to crystallise. r²SCAN relaxed the cells to zero pressure, though a cube keeps a shear stress of about 1 GPa, and aged them: it put a vacancy (neutral, and +2) or a proton at each O, or a hydride beside each metal atom, relaxed, undid that and relaxed again, and kept any form that was over 0.04 eV lower with no O–O or metal–metal bond. A wider search can still find lower ones. A sputtered or ALD film isn't made so, and its structure may differ.", "known_errors": "An initial-state shift can have the wrong sign beside a defect: in our first 450 or so defects, r²SCAN's hole added 0.4 to 1.0 eV at a hydroxyl, and took 0.3 to 1.0 eV from a metal with trapped electrons, 0.2 ± 0.1 from a hydride's metal and 0.1 ± 0.2 from an O beside a vacancy. Beside a charged defect that was alone, with no free carriers, the shifts would be roughly 0.2 eV higher for each positive charge and lower for each negative one, which can be 100% of them, and that isn't added. The few drawn atoms leave the zero of the shifts with a hole unsure by about 0.04 eV, or 8% of a shift of 0.5 eV. In five defects' cells, a cutoff of 600 eV or four k-points moved r²SCAN's shifts by at most 0.01 eV, or 2% of their mean size. Between gases, such shifts were within about 5% of those of PySCF with all electrons, though each metal had only two or three gases. No larger cell was tried, and no second code has repeated a film.", "lab_check": "Against hydroxyls' measured O 1s shifts in eight crystalline hydroxides and oxyhydroxides, r²SCAN's were 14% (0.16 eV) off on average, mostly too small, which passes our bar of 25%. LAK's and HSE06's were 12% off. In amorphous InGaZnO₄, ZnGa₂O₄ and ZnAl₂O₄, seven separations of O 1s from a metal's line, less the same in that metal's own oxide, were 92% (0.23 eV) off in r²SCAN, which misses that bar, though the sources themselves scatter by 0.1 to 0.3 eV. The shifts of metal–metal bonds in GaSe and InSe had the right sign and were 33% too small, but are too few for a test. No shift at a vacancy or a hydride was checked.", "series": "XPS shifts: added H atoms in amorphous In–Ga–Zn oxide (In:Ga:Zn = 4:1:1)", "cell": {"name": "cell 7, site 164", "atoms_with_no_defect": "In48 Ga12 Zn12 O102", "side_Å": 13.24, "film's_density_g/cm³": 6.37}, "charge": "+1", "hydrogen_is": "a hydroxyl", "atoms_within_4_Å_of_the_defect_or_described_below,_by_their_numbers_in_this_cell,_xyz_in_Å": "H 174: 0.00 0.00 0.00; O 119: 0.83 0.31 0.39; O 128: -2.35 0.47 -0.12; O 75: -1.52 -1.09 1.88; In 2: 0.94 2.50 -0.24; O 164: -1.21 -0.72 -2.30; Zn 60: -1.60 1.22 -1.82; Zn 63: 0.24 -1.88 2.04; In 13: -2.19 -1.67 -0.49; In 36: 2.58 -1.23 -0.22; O 78: 1.88 -0.80 -2.15; In 15: -2.00 0.94 2.02; O 108: -1.22 2.74 1.09; O 160: -0.26 2.47 -2.03; In 27: 1.62 0.67 2.71; O 155: 1.50 -2.75 0.87; Ga 58: 0.38 -0.75 -3.20; O 72: 1.38 2.59 1.83; O 136: 3.27 -0.09 1.57; O 168: -0.42 1.28 3.55; O 115: -1.15 -3.58 -0.57; O 99: 1.16 -1.18 3.55", "about_this_form": ["A wider search in r²SCAN has since found a lower form at this site and charge."], "atoms": [{"line": "O 1s of atom 119", "is": "a hydroxyl's O", "neighbours_(and_how_many_O_each_metal_has)": "In at 2.28 Å (6 O), In at 2.41 Å (6 O), In at 2.48 Å (6 O); H at 0.965 Å", "from_the_defect_Å": 0.97, "in_the_perfect_film": "In at 2.23 Å (6 O), In at 2.23 Å (6 O), In at 2.23 Å (6 O)", "moved_from_there_Å": 0.19, "initial-state_shift_in_r²SCAN_eV": 0.98, "of_which_the_change_from_the_perfect_film_eV": 1.48, "shift_with_the_hole_eV": {"r²SCAN": 1.62, "LAK": 1.81, "HSE06": 1.64}}, {"line": "In 3d of atom 27", "is": "the most changed metal within 4 Å", "neighbours": "O at 2.09, 2.09, 2.13, 2.15, 2.29 and 2.48 Å; nearest metal Zn at 2.98 Å", "from_the_defect_Å": 3.23, "in_the_perfect_film": "O at 2.11, 2.12, 2.15, 2.16, 2.23 and 2.32 Å; nearest metal Zn at 2.90 Å", "moved_from_there_Å": 0.1, "initial-state_shift_in_r²SCAN_eV": -0.09, "of_which_the_change_from_the_perfect_film_eV": 0.43, "shift_with_the_hole_eV": {"r²SCAN": -0.03, "LAK": -0.05, "HSE06": -0.02}}], "other_atoms_within_4_Å": {"columns": "the atom (and its neighbours), its distance from the defect in Å, its initial-state shift in r²SCAN, and the change in that from the perfect film, in eV", "rows": ["O 128 (In2GaZn) 2.40 0.57 0.14", "O 75 (In3Zn) 2.65 0.55 0.14", "In 2 (6 O) 2.68 -0.05 0.13", "O 164 (In2GaZn) 2.69 0.41 0.09", "Zn 60 (4 O) 2.71 0.35 0.15", "Zn 63 (4 O) 2.79 0.23 0.17", "In 13 (6 O) 2.80 0.69 0.04", "In 36 (6 O) 2.87 0.20 0.25", "O 78 (In2Ga) 2.97 -0.24 0.09", "In 15 (6 O) 2.99 0.49 0.15", "O 108 (In4) 3.19 0.41 0.10", "O 160 (In2Zn) 3.20 -0.08 0.09", "O 155 (In2GaZn) 3.25 0.30 0.15", "Ga 58 (4 O) 3.31 -0.28 0.07", "O 72 (In4) 3.46 -0.08 0.30", "O 136 (In4) 3.63 0.01 0.26", "O 168 (In3Ga) 3.80 0.48 0.15", "O 115 (In4) 3.80 0.48 0.03", "O 99 (InZn3) 3.92 0.12 0.23"]}, "initial-state_shifts_in_r²SCAN_of_the_cell's_101_O_other_than_a_hydroxyl's": {"mean_change_from_the_perfect_film_of_the_12_within_4_Å_eV": 0.15, "greatest_eV": {"here": 1.05, "at_the_same_sites_in_the_perfect_film": 0.93}, "number_over_+0.8_eV": {"here": 3, "at_the_same_sites_in_the_perfect_film": 1}}, "rough_addition_to_the_shifts_beside_the_defect_if_it_were_alone,_with_no_background_or_free_carriers,_as_a_point_charge_in_the_film's_calculated_static_permittivity_eV": 0.18, "mean_seconds_for_one_hole_on_16_vCPUs,_with_the_last_two_starting_from_r²SCAN's_orbitals": {"the start in PBEsol": 356, "r²SCAN": 468, "LAK": 638, "HSE06": 3353}, "run_times": ["r²SCAN ground state, with core levels and field gradients, in VASP, 2 runs (174 to 175 atoms): 529 to 1,777 s each on 16 vCPUs (AMD EPYC, Intel Xeon).", "single points with a core hole in r²SCAN, then LAK, then HSE06, in VASP, 2 runs (175 atoms): 4,646 to 4,989 s each on 16 vCPUs (AMD EPYC).", "LAK ground state, with core levels and field gradients, in VASP (175 atoms): 842 s on 16 vCPUs (Intel Xeon).", "HSE06 ground state, with core levels and field gradients, in VASP (175 atoms): 3,636 s on 16 vCPUs (Intel Xeon)."]}